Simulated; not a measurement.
{"material": "amorphous SiO₂/largely crystalline HfO₂ with an oxide layer of 75% Lu and 25% W", "family": "dipole layers between amorphous silica and largely crystalline hafnia", "design": {"dopant": "W", "codopant": "Lu", "share": 75}, "added_cations_1e14_per_cm2": {"Lu": 5.44, "W": 1.81}, "method": "Learned potentials made this structure. NEP89 quenched the two films, and PET-MAD relaxed them, and then, with every mass set to 25 u, melted the middle of the stack at 5000 K, held it at 3200 K for 4.5 ps, cooled it to 1400 K in 9 ps and then to 100 K, and relaxed it. r²SCAN at 500 eV (PAW, Γ point, dipole correction) then relaxed it for up to 12 steps, towards 0.12 eV/Å. Atoms tagged 0 stayed where the potentials put them, and those tagged 2 moved as one body. The undoped stacks' and crystalline oxides' values were calculated beforehand in the DFT code, with the same PAW files. A threshold shift is the vacuum step of a blank, which is the same stack with a layer of HfO₂, less this stack's.", "check_against_measurements": "This method missed its check: for six elements, differences between mean shifts were 0.32 V off, where 0.25 was allowed and predicting no change gives 0.44. That supports a large change's direction, and not its size. The other quantities are unchecked. No measured shift was compared for Lu. No measured shift was compared for W.", "limits": "There is no silicon channel, gate metal or fixed charge, and the layer was put at the interface by hand. The potentials have no explicit long-range electrostatics. PET-MAD's energies favour large dipoles more than r²SCAN's do, so it probably exaggerates differences between layers. The slab's free faces can set its gap. The melt's height is fixed by an assumed volume for each oxide, which the added thickness mostly repeats.", "note": "This is one small glass. Its step scatters from glass to glass by 0.6 to 1.2 V, depending on the layer, so only the mean of many is a prediction. A state's shares are as the DFT code divides it among the atoms, and another division would give other shares.", "zero_of_the_shifts": "The blank only adds HfO₂ to HfO₂, which should shift nothing, yet its vacuum step lies 0.26 ± 0.05 V from that of the stack with no layer, for an unknown cause. So the zero of these shifts is unsure by about that much, and those from the blank were mostly more negative than the measured ones. This layer's mean shift is negative from the blank and positive from the stack with no layer, so the calculation doesn't show which way it moves a threshold.", "threshold_shift_of_all_cells_V": {"mean": -0.104, "standard_error": 0.07, "cells": 127, "mean_from_the_stack_with_no_layer": 0.164}, "r2SCAN": {"vacuum_step_hafnia_less_silica_eV": -1.409, "slab_gap_eV": 3.521, "highest_filled_state_shares": {"Si": 0.03, "O": 0.93, "Hf": 0.0, "Lu": 0.04, "W": 0.0}, "lowest_empty_state_shares": {"Si": 0.0, "O": 0.45, "Hf": 0.09, "Lu": 0.01, "W": 0.45}, "threshold_shift_V": 0.016, "largest_force_left_eV_per_angstrom": 0.105, "dopants": {"Lu": {"effective_coordination_number": 5.65, "oxygen_bond_angstrom": 2.232, "share_of_its_oxygens_on_Si": 0.4, "share_of_its_oxygens_on_Hf": 0.47}, "W": {"effective_coordination_number": 3.98, "oxygen_bond_angstrom": 1.779, "share_of_its_oxygens_on_Si": 0.0, "share_of_its_oxygens_on_Hf": 0.38}}, "Si_O_Si_bridges": 43, "oxygens_on_one_Si": 10, "O_O_bonds": 0}, "structure_from_the_learned_potentials": {"cell_angstrom": [10.5, 10.5, 30.0], "elements": "Si O O O O O O O O O Si Si O Si O O O O O Si O O Si Si Si O O Si O O O O O Si Si Si Si O O O Si O Si O O Si O Si O O O O O O O Si Si O O Si O Si Si O O Si O O O O O Si Hf Hf O Hf Hf O O O Hf O Hf O O O O O O O O O O O Hf Hf O O O O O O O O O O O Hf O O O Hf O Hf Hf O Hf O O Hf O Hf Hf O O Hf O O Hf O O Hf Hf O Hf O O O Hf O Hf O O Hf O Lu O O O O Lu O O Lu W W O O O O Lu O Lu O O Lu O", "tags": "01001000000011111010000110011010001111010101011010101011001001100001111011121212221222222221112211222112122112121211121212221112211121211112122111111111111111111111111", "positions_angstrom": [[1.001, 0.464, 6.485], [1.207, 9.629, 10.272], [0.733, 9.462, 5.858], [10.414, 1.648, 6.143], [3.28, 7.302, 14.033], [9.079, 9.995, 8.822], [3.467, 5.588, 7.697], [7.79, 6.24, 5.497], [2.524, 7.428, 5.872], [0.857, 7.606, 7.81], [3.625, 1.691, 6.948], [9.263, 5.832, 6.079], [7.156, 1.661, 12.575], [3.909, 7.336, 12.58], [5.08, 1.648, 10.5], [5.971, 3.84, 11.549], [7.202, 6.455, 11.819], [1.061, 4.887, 8.046], [2.613, 0.643, 11.962], [0.24, 6.236, 8.44], [2.949, 3.075, 7.435], [9.174, 3.035, 8.176], [0.988, 7.881, 6.207], [7.276, 4.867, 11.599], [3.017, 4.725, 11.444], [4.939, 6.402, 5.549], [7.831, 2.153, 6.119], [3.062, 1.886, 12.98], [10.429, 6.327, 10.0], [4.55, 7.909, 7.629], [4.065, 9.794, 10.193], [6.599, 3.22, 8.176], [0.977, 0.293, 8.091], [2.572, 4.368, 8.309], [6.337, 2.228, 11.308], [0.085, 0.069, 9.447], [0.225, 5.782, 11.484], [7.333, 8.975, 10.69], [10.41, 6.859, 5.487], [5.331, 8.119, 12.356], [3.802, 6.824, 6.664], [7.69, 2.252, 10.306], [9.294, 2.764, 6.553], [7.981, 4.706, 10.1], [5.089, 1.95, 6.281], [6.407, 7.733, 11.211], [2.984, 4.249, 9.872], [7.906, 3.385, 9.154], [2.761, 3.388, 12.314], [3.947, 0.714, 8.182], [0.039, 1.691, 20.346], [9.305, 6.053, 7.704], [10.256, 1.253, 10.452], [6.349, 5.993, 7.659], [4.162, 5.83, 11.906], [0.689, 0.932, 14.727], [7.565, 9.588, 9.153], [6.233, 4.165, 5.722], [1.819, 5.788, 11.646], [6.339, 5.727, 6.052], [6.504, 0.295, 8.927], [4.923, 0.45, 9.423], [2.647, 9.809, 11.033], [2.498, 0.951, 6.037], [7.126, 8.416, 8.134], [6.422, 2.822, 6.589], [9.533, 4.225, 5.827], [10.268, 4.308, 11.978], [5.618, 7.159, 9.918], [2.128, 1.688, 14.327], [2.744, 8.391, 11.886], [5.906, 7.376, 8.364], [1.78, 2.839, 20.325], [10.303, 5.507, 19.34], [8.757, 1.47, 18.462], [8.839, 7.033, 24.084], [6.924, 5.319, 18.99], [1.835, 8.287, 22.5], [3.375, 9.536, 20.908], [1.838, 0.312, 22.695], [3.588, 9.699, 22.984], [5.337, 8.287, 22.502], [9.267, 2.672, 16.756], [0.091, 5.883, 24.508], [3.587, 3.076, 24.455], [8.838, 5.56, 22.698], [0.088, 8.323, 24.457], [5.336, 3.036, 22.499], [7.084, 3.075, 24.454], [7.087, 8.325, 24.459], [3.589, 0.636, 24.508], [2.047, 9.374, 18.668], [7.08, 4.181, 20.762], [5.426, 6.57, 18.799], [3.588, 4.448, 22.984], [0.088, 9.698, 22.986], [3.608, 1.708, 20.723], [10.454, 4.12, 16.009], [0.088, 3.074, 24.453], [7.087, 0.636, 24.513], [1.838, 3.038, 22.499], [8.435, 6.521, 19.566], [0.033, 4.137, 20.852], [3.588, 5.885, 24.511], [5.322, 4.014, 18.825], [8.837, 8.287, 22.502], [5.34, 0.312, 22.694], [8.816, 2.698, 20.301], [5.265, 9.643, 18.714], [5.337, 5.562, 22.695], [6.849, 0.21, 16.856], [7.087, 9.698, 22.988], [5.722, 7.667, 16.084], [1.839, 7.032, 24.082], [5.313, 2.784, 20.429], [0.224, 6.976, 20.59], [7.218, 10.446, 19.03], [8.837, 0.311, 22.699], [7.336, 9.425, 20.77], [5.338, 1.783, 24.082], [3.036, 7.002, 19.564], [8.838, 1.783, 24.084], [5.337, 7.033, 24.084], [7.086, 5.886, 24.508], [2.009, 1.518, 18.778], [3.497, 0.216, 19.339], [4.925, 1.593, 18.497], [0.088, 0.635, 24.509], [1.839, 1.784, 24.082], [3.895, 10.1, 16.531], [0.124, 9.524, 20.742], [1.832, 8.273, 20.421], [7.086, 4.449, 22.983], [1.689, 4.387, 18.793], [0.089, 4.448, 22.983], [4.627, 1.9, 13.246], [7.001, 1.595, 20.304], [8.881, 9.35, 18.687], [8.993, 8.287, 20.413], [1.84, 5.562, 22.692], [1.37, 5.502, 16.552], [3.584, 8.326, 24.454], [8.837, 3.037, 22.5], [3.672, 5.266, 18.969], [7.982, 4.238, 12.926], [0.208, 0.259, 18.625], [8.914, 4.01, 18.666], [3.276, 5.96, 17.066], [7.854, 2.865, 15.549], [10.076, 1.711, 13.848], [9.669, 5.185, 14.065], [8.146, 6.62, 14.709], [5.071, 2.191, 15.801], [1.278, 8.002, 13.673], [6.637, 6.241, 15.545], [5.174, 0.806, 16.85], [0.156, 1.186, 16.349], [3.56, 4.228, 20.773], [10.194, 6.812, 12.614], [0.351, 6.551, 17.767], [9.356, 2.281, 12.021], [5.704, 5.103, 14.573], [4.228, 8.012, 17.627], [7.22, 5.346, 16.981], [0.802, 6.388, 14.952], [6.26, 2.974, 14.111], [0.822, 9.849, 14.463]]}, "structure_after_r2SCAN": {"cell_angstrom": [10.5, 10.5, 30.0], "elements": "Si O O O O O O O O O Si Si O Si O O O O O Si O O Si Si Si O O Si O O O O O Si Si Si Si O O O Si O Si O O Si O Si O O O O O O O Si Si O O Si O Si Si O O Si O O O O O Si Hf Hf O Hf Hf O O O Hf O Hf O O O O O O O O O O O Hf Hf O O O O O O O O O O O Hf O O O Hf O Hf Hf O Hf O O Hf O Hf Hf O O Hf O O Hf O O Hf Hf O Hf O O O Hf O Hf O O Hf O Lu O O O O Lu O O Lu W W O O O O Lu O Lu O O Lu O", "tags": "01001000000011111010000110011010001111010101011010101011001001100001111011121212221222222221112211222112122112121211121212221112211121211112122111111111111111111111111", "positions_angstrom": [[1.001, 0.464, 6.485], [1.214, 9.605, 10.265], [0.733, 9.462, 5.858], [10.414, 1.648, 6.143], [3.328, 7.293, 14.028], [9.079, 9.995, 8.822], [3.467, 5.588, 7.697], [7.79, 6.24, 5.497], [2.524, 7.428, 5.872], [0.857, 7.606, 7.81], [3.625, 1.691, 6.948], [9.263, 5.832, 6.079], [7.181, 1.617, 12.55], [3.944, 7.332, 12.57], [5.079, 1.645, 10.488], [5.995, 3.823, 11.549], [7.219, 6.434, 11.824], [1.061, 4.887, 8.046], [2.637, 0.634, 11.927], [0.24, 6.236, 8.44], [2.949, 3.075, 7.435], [9.174, 3.035, 8.176], [0.988, 7.881, 6.207], [7.299, 4.847, 11.602], [3.032, 4.718, 11.437], [4.939, 6.402, 5.549], [7.831, 2.153, 6.119], [3.098, 1.867, 12.943], [10.436, 6.327, 10.002], [4.55, 7.909, 7.629], [4.08, 9.774, 10.178], [6.599, 3.22, 8.176], [0.977, 0.293, 8.091], [2.572, 4.368, 8.309], [6.337, 2.207, 11.303], [0.092, 0.043, 9.438], [0.231, 5.743, 11.47], [7.358, 8.959, 10.686], [10.41, 6.859, 5.487], [5.366, 8.112, 12.359], [3.802, 6.824, 6.664], [7.686, 2.245, 10.296], [9.294, 2.764, 6.553], [7.998, 4.7, 10.103], [5.089, 1.95, 6.281], [6.435, 7.717, 11.21], [2.996, 4.244, 9.869], [7.906, 3.385, 9.154], [2.782, 3.379, 12.311], [3.947, 0.714, 8.182], [0.146, 1.561, 20.279], [9.305, 6.053, 7.704], [10.274, 1.233, 10.436], [6.349, 5.993, 7.659], [4.174, 5.825, 11.894], [0.756, 0.88, 14.689], [7.565, 9.588, 9.153], [6.233, 4.165, 5.722], [1.824, 5.772, 11.651], [6.339, 5.727, 6.052], [6.504, 0.295, 8.927], [4.924, 0.444, 9.416], [2.661, 9.788, 11.012], [2.498, 0.951, 6.037], [7.126, 8.416, 8.134], [6.422, 2.822, 6.589], [9.533, 4.225, 5.827], [10.297, 4.253, 11.932], [5.632, 7.156, 9.922], [2.19, 1.648, 14.307], [2.775, 8.373, 11.869], [5.906, 7.376, 8.364], [1.894, 2.702, 20.258], [10.408, 5.367, 19.265], [8.851, 1.334, 18.42], [8.952, 6.874, 24.022], [7.024, 5.186, 18.949], [1.948, 8.128, 22.438], [3.477, 9.394, 20.843], [1.951, 0.153, 22.632], [3.701, 9.54, 22.922], [5.45, 8.128, 22.44], [9.335, 2.565, 16.73], [0.204, 5.724, 24.446], [3.7, 2.917, 24.393], [8.951, 5.401, 22.636], [0.201, 8.164, 24.394], [5.449, 2.878, 22.436], [7.197, 2.916, 24.392], [7.2, 8.166, 24.397], [3.702, 0.477, 24.446], [2.144, 9.224, 18.615], [7.202, 4.029, 20.712], [5.525, 6.426, 18.752], [3.701, 4.289, 22.921], [0.201, 9.539, 22.924], [3.722, 1.561, 20.656], [10.531, 4.007, 15.974], [0.201, 2.916, 24.391], [7.2, 0.477, 24.451], [1.951, 2.879, 22.436], [8.542, 6.377, 19.527], [0.133, 4.002, 20.783], [3.702, 5.726, 24.449], [5.434, 3.873, 18.781], [8.95, 8.128, 22.44], [5.453, 0.153, 22.632], [8.917, 2.559, 20.249], [5.38, 9.501, 18.668], [5.45, 5.403, 22.633], [6.974, 0.055, 16.792], [7.2, 9.539, 22.926], [5.796, 7.577, 16.059], [1.952, 6.873, 24.02], [5.425, 2.63, 20.372], [0.339, 6.835, 20.5], [7.325, 10.305, 18.98], [8.95, 0.152, 22.637], [7.452, 9.28, 20.712], [5.451, 1.624, 24.02], [3.149, 6.868, 19.494], [8.951, 1.624, 24.021], [5.45, 6.874, 24.022], [7.199, 5.727, 24.446], [2.122, 1.382, 18.72], [3.602, 0.069, 19.276], [5.066, 1.441, 18.439], [0.201, 0.476, 24.447], [1.952, 1.626, 24.02], [3.986, 9.954, 16.527], [0.236, 9.384, 20.682], [1.94, 8.129, 20.361], [7.199, 4.29, 22.921], [1.801, 4.238, 18.735], [0.202, 4.29, 22.921], [4.666, 1.894, 13.186], [7.108, 1.447, 20.268], [8.988, 9.205, 18.634], [9.106, 8.144, 20.353], [1.954, 5.404, 22.63], [1.484, 5.35, 16.475], [3.697, 8.167, 24.392], [8.95, 2.878, 22.438], [3.784, 5.125, 18.912], [8.012, 4.198, 12.919], [0.308, 0.134, 18.568], [9.004, 3.876, 18.594], [3.392, 5.803, 17.009], [7.917, 2.789, 15.542], [10.137, 1.67, 13.825], [9.73, 5.083, 14.06], [8.222, 6.533, 14.702], [5.144, 2.026, 15.748], [1.304, 7.932, 13.646], [6.709, 6.148, 15.528], [5.295, 0.645, 16.8], [0.248, 1.102, 16.308], [3.665, 4.083, 20.715], [10.191, 6.742, 12.621], [0.476, 6.404, 17.693], [9.361, 2.231, 12.004], [5.751, 5.014, 14.574], [4.287, 7.868, 17.599], [7.305, 5.234, 16.945], [0.893, 6.276, 14.911], [6.312, 2.906, 14.105], [0.878, 9.801, 14.419]]}, "run_times": ["melt and quench of 2 cells with the learned potential PET-MAD, 64 runs (167 atoms): 3,317 to 6,830 s each on 4 vCPUs (AMD EPYC).", "r²SCAN relaxation, 128 runs (167 atoms): 148 to 882 s each on 16 vCPUs (AMD EPYC, Intel Xeon).", "HSE06 single point, 4 runs (167 atoms): 535 to 853 s each on 16 vCPUs (AMD EPYC, Intel Xeon)."]}